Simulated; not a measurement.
{"material": "amorphous Zr₀.₉Ga₀.₁O₁.₉₅ on 4H-SiC", "family": "amorphous insulators on GaN and silicon carbide", "design": {"channel": "4H-SiC", "host": "Zr", "guest": "Ga", "share": 0.1, "nitrogen": 0}, "what": "one cell of amorphous Zr₀.₉Ga₀.₁O₁.₉₅", "formula": "Ga4Zr31O68", "method": "Quenched from the melt with the learned potential PET-MAD, which also gave the vibrations, and relaxed with its cell in r²SCAN (our DFT code). The gap with vibrations is from one snapshot, so its difference from the gap at rest is noisy. A gap is at Γ. It passes over one filled level for every 20 anions, and up to as many empty ones that are spread over fewer than ten atoms. The optical permittivity is from r²SCAN in VASP.", "check_against_measurements": {"summary": "Barriers for holes were compared with 18 photoemission values from three groups, mostly of simple oxides on GaN. A change of insulator within one group's values was 0.63 eV off, against 1.03 eV for predicting no change, but among the metal oxides alone it was hardly better than predicting no change. Barriers for electrons failed the same check (1.6 eV off, no better than no change), and oxynitrides, the interface's own dipole and the other properties are unchecked.", "properties": {"barrier for holes": {"bar": "missed, with an error in a change of 0.63 eV, where 0.5 was allowed and predicting no change gives 1.03", "least_change_taken_as_resolved": "0.65 eV"}}, "failed": {"barrier for electrons": "an error in a change of 1.63 eV, against a bar of 0.50 and 1.60 for predicting no change"}}, "known_limit": "Against 12 measured cases on GaN and SiC, ten of this method's conduction edges were within about 0.8 eV, as often high as low. MgO's was about 3 eV too low, and that of an oxide of Al and Ti 1.5 eV too high. So a change in the barrier for electrons between insulators was no better than predicting none.", "caveats": ["By our own rule, a cell is partly crystallised if its cations' strongest Bragg peak is over half a perfect crystal's. Glassy ones have 0.15 to 0.4 of it, and some lie between.", "The hybrid's gaps of these glasses can miss those of real films by about 2 eV either way. Silica's is 9.9 eV against a measured 8.9 (Afanas'ev and Stesmans, 2000), and MgO's barriers on GaN are 2.3 eV for holes and 0.1 for electrons, against a measured 1.2 and 2.8 (Supardan and colleagues, 2019)."], "quench_ps": 13.8, "partly_crystallised": false, "density_g_cm3": 5.195, "optical_permittivity_zz": 4.381, "gap_ev": {"r2scan": 4.075, "hse06": 5.166, "dielectric_dependent_pbe0": 5.73, "dielectric_dependent_pbe0_with_vibrations": 5.454}, "cations": {"Ga": {"anions_around": 4.75, "median_bond_angstrom": 1.894}, "Zr": {"anions_around": 6.355, "median_bond_angstrom": 2.131}}, "largest_force_left_ev_angstrom": 0.03, "structure_from_learned_potential": {"lattice_angstrom": [[11.037, 0.0, 0.0], [0.0, 11.037, 0.0], [0.0, 0.0, 11.037]], "sites_fractional": [["Ga", 0.4301, 0.2552, 0.6186], ["O", 0.4662, 0.5807, 0.8092], ["Zr", 0.9462, 0.2627, 0.5575], ["Zr", 0.7272, 0.7425, 0.1825], ["Zr", 0.8046, 0.9837, 0.387], ["Zr", 0.1232, 0.313, 0.8046], ["O", 0.7905, 0.4176, 0.7923], ["O", 0.1361, 0.7731, 0.3349], ["O", 0.1843, 0.7549, 0.8548], ["O", 0.3287, 0.9219, 0.1622], ["O", 0.1291, 0.8789, 0.0805], ["O", 0.5652, 0.6103, 0.0953], ["Zr", 0.8102, 0.5663, 0.6868], ["O", 0.6661, 0.6757, 0.6124], ["Zr", 0.3937, 0.4118, 0.8555], ["O", 0.253, 0.2927, 0.9479], ["O", 0.5993, 0.2446, 0.1379], ["Zr", 0.4723, 0.6884, 0.6548], ["O", 0.2078, 0.5112, 0.8083], ["Zr", 0.2791, 0.7824, 0.4715], ["Ga", 0.1787, 0.9171, 0.2481], ["Zr", 0.6192, 0.4256, 0.1312], ["O", 0.5171, 0.3554, 0.7194], ["O", 0.8796, 0.1533, 0.4178], ["O", 0.8132, 0.4034, 0.555], ["O", 0.5236, 0.5576, 0.4902], ["Zr", 0.1368, 0.5604, 0.6337], ["O", 0.5847, 0.2195, 0.5244], ["O", 0.3389, 0.0055, 0.8783], ["O", 0.0763, 0.9815, 0.8202], ["O", 0.0713, 0.3485, 0.1519], ["Zr", 0.2545, 0.3135, 0.1248], ["O", 0.99, 0.6278, 0.7462], ["O", 0.8644, 0.8953, 0.7476], ["Zr", 0.5713, 0.2503, 0.3427], ["Zr", 0.8213, 0.4778, 0.3873], ["O", 0.6565, 0.0863, 0.2936], ["O", 0.2651, 0.9559, 0.3998], ["O", 0.1712, 0.6029, 0.0957], ["Zr", 0.5636, 0.6934, 0.9268], ["Zr", 0.9495, 0.9027, 0.091], ["O", 0.6818, 0.965, 0.5171], ["Zr", 0.2739, 0.8714, 0.975], ["O", 0.9648, 0.7698, 0.9251], ["O", 0.0136, 0.2055, 0.9222], ["Zr", 0.0413, 0.8285, 0.7451], ["O", 0.1649, 0.5221, 0.4462], ["O", 0.7702, 0.2109, 0.943], ["O", 0.5691, 0.3779, 0.9398], ["O", 0.7186, 0.3556, 0.306], ["Zr", 0.7163, 0.1004, 0.1009], ["Zr", 0.4923, 0.9762, 0.2289], ["O", 0.5197, 0.8187, 0.7881], ["O", 0.6918, 0.5951, 0.301], ["O", 0.9463, 0.5971, 0.3042], ["O", 0.3644, 0.3124, 0.4698], ["O", 0.0279, 0.0039, 0.2462], ["Zr", 0.0895, 0.4978, 0.2815], ["O", 0.4706, 0.7915, 0.4914], ["O", 0.8948, 0.6164, 0.5278], ["O", 0.5786, 0.8201, 0.2736], ["Zr", 0.0841, 0.612, 0.9309], ["Zr", 0.9062, 0.327, 0.0229], ["O", 0.1072, 0.1952, 0.4564], ["O", 0.3553, 0.6597, 0.3203], ["O", 0.208, 0.1781, 0.2414], ["O", 0.8998, 0.7418, 0.1408], ["O", 0.5716, 0.1015, 0.7463], ["O", 0.5624, 0.007, 0.0734], ["Zr", 0.4262, 0.9785, 0.7298], ["O", 0.4923, 0.4162, 0.28], ["Zr", 0.9732, 0.7514, 0.429], ["Ga", 0.6678, 0.0989, 0.6078], ["O", 0.0517, 0.4018, 0.6453], ["Zr", 0.0183, 0.1918, 0.2831], ["O", 0.39, 0.7339, 0.0093], ["Zr", 0.2778, 0.1406, 0.4286], ["O", 0.9761, 0.3701, 0.3667], ["O", 0.7324, 0.6595, 0.8345], ["O", 0.3177, 0.6076, 0.5827], ["Zr", 0.372, 0.4932, 0.4171], ["O", 0.7925, 0.7891, 0.3699], ["O", 0.3278, 0.8428, 0.6477], ["Zr", 0.3575, 0.6043, 0.1431], ["O", 0.2965, 0.3077, 0.7257], ["O", 0.846, 0.9927, 0.9684], ["O", 0.1119, 0.7464, 0.5766], ["O", 0.8809, 0.1949, 0.1561], ["O", 0.7941, 0.9438, 0.1944], ["O", 0.2696, 0.45, 0.2492], ["O", 0.0354, 0.1831, 0.6967], ["Ga", 0.8042, 0.808, 0.879], ["O", 0.3641, 0.0985, 0.5943], ["O", 0.9477, 0.9162, 0.4873], ["Zr", 0.6683, 0.2937, 0.8098], ["O", 0.7926, 0.452, 0.0853], ["O", 0.4262, 0.1308, 0.3118], ["O", 0.0199, 0.4401, 0.924], ["Zr", 0.9212, 0.0842, 0.8161], ["O", 0.3807, 0.4501, 0.0484], ["O", 0.8046, 0.1708, 0.6813], ["Zr", 0.6239, 0.7125, 0.4336], ["O", 0.6912, 0.8034, 0.0065]]}, "structure_after_r2scan": {"lattice_angstrom": [[10.998, -0.038, -0.012], [-0.038, 11.047, -0.08], [-0.012, -0.08, 11.037]], "sites_fractional": [["Ga", 0.4285, 0.2548, 0.6201], ["O", 0.4684, 0.5806, 0.807], ["Zr", 0.9451, 0.2631, 0.5575], ["Zr", 0.731, 0.737, 0.1814], ["Zr", 0.8068, 0.9827, 0.3849], ["Zr", 0.1218, 0.3169, 0.8053], ["O", 0.7892, 0.4176, 0.7927], ["O", 0.135, 0.7696, 0.332], ["O", 0.1848, 0.7588, 0.8576], ["O", 0.3305, 0.9077, 0.1703], ["O", 0.1298, 0.8976, 0.0773], ["O", 0.5679, 0.6103, 0.094], ["Zr", 0.811, 0.5653, 0.6869], ["O", 0.6695, 0.6737, 0.6078], ["Zr", 0.3945, 0.4137, 0.8567], ["O", 0.251, 0.296, 0.9481], ["O", 0.5974, 0.244, 0.1389], ["Zr", 0.4727, 0.687, 0.6532], ["O", 0.2049, 0.5141, 0.8088], ["Zr", 0.2801, 0.7818, 0.4704], ["Ga", 0.1759, 0.9155, 0.2498], ["Zr", 0.6185, 0.4259, 0.1356], ["O", 0.5176, 0.3539, 0.7213], ["O", 0.8791, 0.1529, 0.4171], ["O", 0.8115, 0.403, 0.5553], ["O", 0.5189, 0.5599, 0.4904], ["Zr", 0.1341, 0.561, 0.6322], ["O", 0.5828, 0.2179, 0.5241], ["O", 0.3434, 0.0027, 0.8802], ["O", 0.0808, 0.9866, 0.81], ["O", 0.0723, 0.349, 0.1509], ["Zr", 0.2573, 0.3148, 0.125], ["O", 0.9912, 0.6288, 0.7484], ["O", 0.8678, 0.8955, 0.7453], ["Zr", 0.568, 0.2484, 0.3426], ["Zr", 0.8205, 0.4763, 0.3889], ["O", 0.6555, 0.0849, 0.2918], ["O", 0.2599, 0.9548, 0.4037], ["O", 0.1722, 0.6109, 0.0949], ["Zr", 0.5648, 0.6942, 0.9266], ["Zr", 0.9483, 0.9043, 0.0894], ["O", 0.6832, 0.966, 0.5139], ["Zr", 0.2776, 0.8721, 0.9786], ["O", 0.9656, 0.7754, 0.9253], ["O", 0.0108, 0.208, 0.9199], ["Zr", 0.0456, 0.8286, 0.7453], ["O", 0.1624, 0.5212, 0.4445], ["O", 0.7659, 0.2127, 0.9467], ["O", 0.5669, 0.378, 0.9422], ["O", 0.716, 0.354, 0.3089], ["Zr", 0.7147, 0.1, 0.1004], ["Zr", 0.495, 0.9717, 0.2319], ["O", 0.5239, 0.8183, 0.7875], ["O", 0.6896, 0.5906, 0.299], ["O", 0.9425, 0.5959, 0.3039], ["O", 0.3632, 0.3115, 0.4716], ["O", 0.0256, 0.0034, 0.2511], ["Zr", 0.0869, 0.4995, 0.2788], ["O", 0.4715, 0.7941, 0.4917], ["O", 0.9019, 0.6137, 0.5301], ["O", 0.5816, 0.8164, 0.271], ["Zr", 0.0827, 0.6136, 0.9312], ["Zr", 0.9061, 0.3263, 0.0246], ["O", 0.1066, 0.1965, 0.456], ["O", 0.3566, 0.66, 0.3234], ["O", 0.2088, 0.1801, 0.2417], ["O", 0.9051, 0.7418, 0.1418], ["O", 0.5741, 0.1006, 0.7462], ["O", 0.5599, 0.0039, 0.0749], ["Zr", 0.4289, 0.9765, 0.7304], ["O", 0.4875, 0.411, 0.281], ["Zr", 0.973, 0.7504, 0.4283], ["Ga", 0.6676, 0.0996, 0.6058], ["O", 0.0498, 0.4028, 0.6451], ["Zr", 0.0193, 0.1925, 0.2828], ["O", 0.3927, 0.7335, 0.0077], ["Zr", 0.2763, 0.1389, 0.4308], ["O", 0.975, 0.3702, 0.3653], ["O", 0.734, 0.6601, 0.832], ["O", 0.3155, 0.6063, 0.5818], ["Zr", 0.367, 0.491, 0.4175], ["O", 0.792, 0.7861, 0.3693], ["O", 0.3302, 0.8391, 0.6491], ["Zr", 0.3576, 0.6093, 0.1437], ["O", 0.2956, 0.3105, 0.7264], ["O", 0.8468, 0.9951, 0.966], ["O", 0.1127, 0.7476, 0.5757], ["O", 0.8816, 0.1932, 0.1562], ["O", 0.7939, 0.9423, 0.1928], ["O", 0.2675, 0.4549, 0.2478], ["O", 0.0362, 0.1858, 0.695], ["Ga", 0.8049, 0.8104, 0.8757], ["O", 0.3634, 0.0971, 0.5964], ["O", 0.9492, 0.9161, 0.4842], ["Zr", 0.6676, 0.2925, 0.8119], ["O", 0.7924, 0.4509, 0.0896], ["O", 0.4246, 0.125, 0.3143], ["O", 0.0176, 0.4425, 0.9274], ["Zr", 0.9244, 0.0825, 0.8105], ["O", 0.3797, 0.4537, 0.0501], ["O", 0.8051, 0.1707, 0.68], ["Zr", 0.6215, 0.7111, 0.4308], ["O", 0.6953, 0.8018, 0.0068]]}, "run_times": ["r²SCAN and HSE06 on the channel's crystal in our DFT code (8 atoms): 8 s on 16 vCPUs (Intel Xeon).", "melt, quench and vibrations of the glass with PET-MAD, 6 runs (103 atoms): 2,707 to 3,228 s each on 4 vCPUs (AMD EPYC).", "r²SCAN relaxation of the glass in our DFT code, 6 runs (103 atoms): 132 to 308 s each on 16 vCPUs (AMD EPYC).", "levels of the glass in our DFT code, once with HSE06 and twice with dielectric-dependent PBE0, 6 runs (103 atoms): 269 to 403 s each on 16 vCPUs (AMD EPYC, Intel Xeon).", "melt and quench of the insulator on the channel with PET-MAD, 10 runs (283 atoms): 872 to 1,449 s each on 16 vCPUs (AMD EPYC, Intel Xeon).", "r²SCAN relaxation of the stack in our DFT code, 10 runs (379 atoms): 278 to 440 s each on 16 vCPUs (Intel Xeon)."]}